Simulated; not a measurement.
{"fragment": "AlH3(N(CH3)3)", "formula": "AlC3H12N", "covered_by": "CO*, 4 in the cell, or 4.3 a nm²", "face": "NiAl(110)", "about": "Part of a network of reactions for the thermal atomic layer deposition of NiAl on itself. The slab was cut from the crystal at rev-vdW-DF2's lattice (a = 2.881 Å), and is 6.2 Å thick, with its lowest 50% of atoms held and Al and Ni outermost. In rev-vdW-DF2 it had the lowest surface energy of 8 endings of 5 low-index faces that aren't polar, each in its smallest cell, at chemical potentials midway between those of the film's equilibria with its two neighbouring solids. In rev-vdW-DF2's tests of this slab with Cl, CO and an adatom, a finer k-mesh than the energies' moved an energy of adsorption by up to 0.02 eV (1.2%), a wider cell (where the site was the same) by 0.01 eV (1.1%), and more held layers by 0.04 eV (2.9%), where the percentages are of those energies' mean size.", "method": "Plane-wave PAW DFT in our DFT code. rev-vdW-DF2 made the structures and vibrations, from starts that learned potentials proposed, and r²SCAN+rVV10, optB88-vdW and RPBE are single points on those structures. optB88-vdW is close kin to rev-vdW-DF2, so their agreement shows little. RPBE has no dispersion, so it binds large fragments too weakly, to the slab and to each other. A star marks what is adsorbed. Energies are electronic, with no zero-point energy unless they say so. PET-MAD ran with D3 dispersion. The slab is Al32Ni32, with its lowest 32 atoms held, in a cell of 0.94 nm² by 27.5 Å, with a dipole correction. Its k-mesh is 2×2 shifted for structures and 3×3 for energies, which are extrapolated from a Gaussian smearing of 0.2 eV. Each energy had a search for lower electronic states. rev-vdW-DF2's also tested for a magnet, and the other methods have spin only where it found one. In a bond or a structure the slab's atoms are marked (s) and the layer's (l), and z is from the slab's highest atom under the layer alone. Atoms count as bonded within 1.22 times the sum of their covalent radii plus 0.1 Å, and hollows of different stacking aren't told apart. Wavenumbers are with the slab held still, so by the reduced mass the stretch of a bond to one of its atoms is too low, by up to about half where that atom is much the lighter. The layer is held still too, so the stretch of a heavy atom's bond to one of its light atoms can be several times too low. The layer's copies are spectators, and whatever the equation names is added to them. Every structure has that same count, which stay whole on the slab but are arranged anew, and its energy is taken against the layer alone, as its own search arranged it, which needn't be the lowest way. What is added can squeeze the spectators into the rest of a small cell, which can cost more than on a wide face at this coverage. Only a metal atom that is added, bare or in a complex, may bond to spectators, and not if one of its ligands is their like. Any other bond to one counts as another species, and so as another step. Whether such a layer would form, or last at a process's temperature, isn't tested here.", "the_layer_alone_in_rev-vdW-DF2": {"copies_by_their_bonds": {"C to 1 Ni": 4}}, "known_errors": ["Against 9 binding energies of H, O and small molecules on Ru, Rh and Ir, derived from measurements, the mean absolute error was 0.33 eV (29% of the mean size) in rev-vdW-DF2, 0.49 (43%) in r²SCAN+rVV10, 0.33 (29%) in optB88-vdW and 0.29 (25%) in RPBE. In rev-vdW-DF2, all of them were too strong. RPBE's error is mostly that of NH₃ and two alkanes, which it binds too weakly or not at all. In rev-vdW-DF2, 7 differences between them of over 0.2 eV (0.61 on average) were 25% off, and 100% had the right sign. So rev-vdW-DF2 missed our pass mark (0.2 eV and 25%, with differences under 50% off and 85% right in sign). Trends between faces are barely tested. No measured case had a halogen, a precursor or a large ligand, or was on Mo or a compound.", "In all 26 whole reactions that were checked against tabulated enthalpies (of metal halides, carbonyls and RuO₄), all four methods put the way from the gaseous precursor to the film too far uphill, by a mean 1.6 to 1.9 eV a molecule (47% to 57% of the mean size). Their spread doesn't show this error, and how it's shared among the steps is unknown.", "That check is of clean faces. Among spectators only two values were checked, water's binding among O on Ru and CO's barrier to burning among O on Rh (with 0.44 of a layer, against the measured 0.5), and the mean absolute error was 0.18 eV (20% of the mean size) in rev-vdW-DF2, 0.33 (37%) in r²SCAN+rVV10, 0.18 (21%) in optB88-vdW and 0.27 (30%) in RPBE. These are too few for a pass.", "A lower arrangement may exist. A fragment that is no step's reactant has seldom had such a start.", "Of 161 random states and tops on covered faces, a search twice as long from another seed found one lower by over 0.1 eV for 29 (18%), by 1.12 eV at most, and only a higher one for 25. It found one for 1 of the 2 that had none.", "In 14 random cases with no spin in the narrower cells, VASP's r²SCAN+rVV10 gave the saddles' heights over their two ends within 0.008 eV of this program's on average (1.0% of their mean size), and 0.04 eV at worst."], "search": "The learned potential PET-MAD relaxed 56 starts, and then 32 changes to the lowest. The starts brought the free molecule down onto the layer or into a hole in it, or took its poses from the clean face, so a lower form may lie behind a barrier. Another learned potential relaxed the lowest again. DFT relaxed 6 of the proposed structures.", "reaction": "AlH3(N(CH3)3)(g) → AlH3(N(CH3)3)*", "its_energy_eV": {"covered": {"rev-vdW-DF2": -2.07, "r²SCAN+rVV10": -2.45, "optB88-vdW": -2.03, "RPBE": -0.84, "range": "1.61 eV, 87% of their mean size (0.42 eV without RPBE)", "signs": "agree"}, "clean": {"rev-vdW-DF2": -1.94, "r²SCAN+rVV10": -2.34, "optB88-vdW": -1.83, "RPBE": -1.05}}, "rise_from_the_clean_face_eV": {"rev-vdW-DF2": -0.13, "r²SCAN+rVV10": -0.1, "optB88-vdW": -0.2, "RPBE": 0.22, "range": "0.42 eV, 258% of their mean size (0.10 eV without RPBE)", "signs": "differ, but only by RPBE's"}, "entrance": "PET-MAD pressed the molecule through the layer onto the slab and lifted it off in several ways, and DFT relaxed only the highest point of the lowest one or two, with the height of its centre held and springs that keep its bonds from stretching far, which can raise it. A point whose layer then moved by over 0.8 Å is passed over, so the easiest way in may be lower. It lay 3.5 Å from the slab, and at -0.34 eV against the free molecule in rev-vdW-DF2. So no clear barrier over the gas was seen, but the potential may hide one further in. The layer moved by up to 0.3 Å in that relaxation, so a point further in may lie higher.", "in_rev-vdW-DF2": {"bonded": "Al to 2 Al and 2 Ni; H to 1 Ni (×2)", "bonded_on_the_clean_face": "Al to 2 Al and 2 Ni; H to 1 Ni (×2)", "bonds_to_the_slab_Å": {"Al1–Ni(s)": [2.46, 2.46], "Al1–Al(s)": [2.88, 3.13], "H15–Ni(s)": [1.56], "H17–Ni(s)": [1.56]}, "own_bonds_Å": {"Al1–N6": 2.1, "C2–N6": 1.49, "N6–C7": 1.49, "N6–C11": 1.49, "Al1–H15": 1.78, "Al1–H16": 1.6, "Al1–H17": 1.78}, "bader_charge_e": 0.42, "bader_charges_e": {"Al1": 2.16, "C2": 0.27, "N6": -1.12, "C7": 0.29, "C11": 0.27}, "work_function_eV": {"the_layer_alone": 5.25, "with_it": 3.76}, "wavenumbers_cm-1": "51 55 74 125 150 171 244 266 269 307 313 320 327 345 417 418 506 557 645 804 972 975 1038 1081 1084 1133 1146 1212 1223 1224 1393 1395 1426 1429 1432 1435 1453 1454 1461 1582 1590 1822 2922 2925 2937 2990 2993 3024 3044 3045 3056", "to_the_nearest_spectators_Å": ["H17–C(l) 2.58", "H15–C(l) 2.59", "C2–O(l) 3.36"], "structure_Å": "Al1 0.00 0.00 1.99; C2 2.59 -0.36 3.47; H3 2.62 0.74 3.51; H4 3.06 -0.71 2.54; H5 3.14 -0.77 4.33; N6 1.17 -0.82 3.52; C7 0.57 -0.36 4.80; H8 1.15 -0.76 5.65; H9 0.57 0.74 4.84; H10 -0.47 -0.71 4.87; C11 1.16 -2.31 3.50; H12 0.13 -2.68 3.56; H13 1.63 -2.67 2.58; H14 1.73 -2.70 4.37; H15 -0.67 -1.58 1.49; H16 -1.09 0.76 2.87; H17 1.25 1.17 1.50; Al(s) -1.57 1.11 -0.15; Al(s) 1.85 -1.31 -0.17; Ni(s) 0.95 1.04 -0.03; Ni(s) -0.66 -1.24 -0.03; C(l) 2.61 3.35 1.75; C(l) -2.30 -3.57 1.74; O(l) 5.65 0.92 2.94"}, "run_times": ["a search for a fragment's layers with the learned potential PET-MAD (104 atoms): 2,151 s on 16 vCPUs (AMD EPYC).", "anneals by molecular dynamics, and relaxations with a learned potential, and not DFT (72 atoms): 95 s on one shared H100.", "relaxations with a learned potential, and not DFT, 2 runs (72 to 89 atoms): 1 to 2 s each on one shared H100.", "rev-vdW-DF2 relaxation of a slab in our DFT code, 11 runs (72 to 89 atoms): 40 to 676 s each on 16 vCPUs (AMD EPYC).", "rev-vdW-DF2 single point on a slab in our DFT code, with a search for lower electronic states, 5 runs (72 to 89 atoms): 28 to 482 s each on 16 vCPUs (AMD EPYC, Intel Xeon).", "a search for a fragment's poses with the learned potential PET-MAD (81 atoms): 918 s on 16 vCPUs (AMD EPYC).", "a search for a fragment's poses among spectators with the learned potential PET-MAD (89 atoms): 847 s on 16 vCPUs (AMD EPYC).", "r²SCAN+rVV10 single point on a slab in our DFT code, with a search for lower electronic states, 3 runs (72 to 89 atoms): 111 to 247 s each on 16 vCPUs (AMD EPYC, Intel Xeon).", "optB88-vdW single point on a slab in our DFT code, with a search for lower electronic states, 3 runs (72 to 89 atoms): 52 to 129 s each on 16 vCPUs (AMD EPYC, Intel Xeon).", "RPBE single point on a slab in our DFT code, with a search for lower electronic states, 3 runs (72 to 89 atoms): 29 to 82 s each on 16 vCPUs (AMD EPYC, Intel Xeon).", "rev-vdW-DF2 force constants of an adsorbate by finite differences in our DFT code, 3 runs (89 atoms): 479 to 1,055 s each on 16 vCPUs (AMD EPYC, Intel Xeon).", "rev-vdW-DF2 relaxation with a molecule's height held in our DFT code, with the learned potential PET-MAD choosing the steps, 2 runs (89 atoms): 94 to 281 s each on 16 vCPUs (AMD EPYC)."]}